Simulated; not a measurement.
{"formula": "Hg2(H2S)(SH)", "space_group": "P1", "property": "plasma frequency and Fermi velocity", "method": {"name": "r²SCAN+rVV10", "program": "The DFT code and BoltzTraP2 26.3.1", "known_error": "In our tests on 28 metals, its plasma frequencies missed the measured ones by 13% in the median and were mostly too high, most of all in the magnets Fe and FeSn, at 1.7 and 2.6 times the measured."}, "notes": ["BoltzTraP2 interpolated the bands from 2082 irreducible k-points. The sums over the Fermi surface are at 300 K, without spin–orbit coupling. The plasma frequency is Drude's, unscreened. All electrons are taken to have one mean free path λ, which isn't calculated. Correlations that make electrons heavier are left out."], "caution": "Some of these results are doubtful; see the notes after them.", "structure": {"cell": {"a": 4.63, "b": 5.763, "c": 6.264, "alpha": 58.59, "beta": 79.24, "gamma": 76.13}, "sites": [["Hg", "1a", 0, 0, 0], ["Hg", "1a", 0.4228, 0.2571, 0.0051], ["H", "1a", -0.1161, 0.716, 0.5381], ["H", "1a", 0.5698, 0.0182, 0.5491], ["H", "1a", 0.964, 0.3558, 0.3777], ["S", "1a", 0.2169, 0.4599, 0.3198], ["S", "1a", 0.7361, 0.7806, 0.7138]], "relaxed_in": "r²SCAN+rVV10", "starting_structure": "a calculated one from the Alexandria database"}, "values": {"plasma_frequency_eV": 2.85, "rms_fermi_velocity_1e5_m_per_s": 9.44, "resistivity_times_mean_free_path_1e-16_ohm_m2": 57.0, "lowest_plasma_frequency_eV": 0.43, "highest_plasma_frequency_eV": 4.88, "resistivity_times_mean_free_path_along_best_axis_1e-16_ohm_m2": 19.5, "resistivity_times_mean_free_path_along_worst_axis_1e-16_ohm_m2": null}, "ground_state": {"method": "r²SCAN+rVV10", "program": "dft", "energy_above_hull_meV_per_atom": 112, "magnetic_order": "none"}, "notes_on_the_results": {"notes": ["The plasma frequency is 4.88 eV along a, 0.66 at 14° from b and 0.43 at 3° from the normal to the ab plane, with a root mean square of 2.85. On their own k-mesh, these sums have 0.069 states per eV and atom at the Fermi level.", "The resistivity times λ is 19.5 × 10⁻¹⁶ Ω m² along a, 1100 at 14° from b and 2300 at 3° from the normal to the ab plane, with a harmonic mean of 57.0. A product of over 999 isn't given as a value, since it is only rough, and the k-mesh's noise can make it far too low.", "Its free electrons move almost only along one direction. Such a metal often opens a gap by a Peierls distortion, which needs a larger cell or less symmetry than the relaxation allows.", "The remaining notes are on the crystal's structure and ground state.", "The crystal's relaxation moved far from the starting structure."]}, "run_times": {"this_property": ["r²SCAN+rVV10 single point with band energies, 5 runs (7 atoms, 378 k-points): from 16 s (bands at 282 k-points) to 35 s (bands at 2,082 k-points) on 16 vCPUs (Intel Xeon), summing to 2.0 min.", "BoltzTraP2, band interpolation and Boltzmann transport, 3 runs (7 atoms, 1 band): from 2 s (282 irreducible k-points) to 15 s (2,082 irreducible k-points) on 4 vCPUs (AMD EPYC), summing to 20 s.", "Together these used 33 vCPU-minutes."]}}